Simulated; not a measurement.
{"formula": "Cs2HgMoCl6", "space_group": "R-3m", "property": "magnetic ground state among collinear orders", "method": {"name": "r²SCAN+U+rVV10 (U = 2.7 eV on Mo)", "program": "dft", "known_error": "On oxides and halides with a U in our tests, it told rightly whether a magnet has a net moment or is an antiferromagnet in 158 of 184, missed measured ordered moments by 0.3 μB on average, and gave an order to 10 of 11 that really have none. Its competing phases and elements may have used any of our builds. Put on one zero, their energies agreed within 0.13 meV per atom in nine of ten, but about one magnetic run in fifty ended in another state."}, "notes": ["The moments are spins alone, and a site's is that within a sphere whose radius is about 0.4 of its atom's shortest bond. That holds only a third to three quarters of a 4d or 5d ion's spin.", "A label such as Mo1 counts that element's sites, in the structure's order.", "The values with spin–orbit coupling rest on a further run, with no atom moved and the spins started along c. All the others leave it out."], "caution": "Some of these results are doubtful; see the notes after them.", "values": {"magnetic_order": "antiferromagnetic", "kind_of_order_is_decided_in_this_method": false, "net_moment_μB_per_formula_unit": 0.0, "site_moments_μB": {"Hg": [0.31, -0.31], "Mo1": [2.32, -2.32], "Mo2": [2.17, -2.17], "Cl1": [0.05, -0.05], "Cl2": [0.05, -0.05]}, "with_spin_orbit": {"sizes_of_spin_moments_μB": {"Hg": 0.31, "Mo": {"from": 2.17, "to": 2.32}}}, "without_it_on_the_same_k_points": {"sizes_of_spin_moments_μB": {"Hg": 0.31, "Mo": {"from": 2.17, "to": 2.32}}}, "list_of_orders": [{"order": "parallel spins", "energy_meV_per_magnetic_atom": 0}, {"order": "spins opposed in none of the Mo1–Mo1 pairs at 7.36 Å, 2/3 of the Mo2–Mo2 pairs at 7.36 Å and half of the Mo1–Mo2 pairs at 7.79 Å", "energy_meV_per_magnetic_atom": 1.9}, {"order": "the ground state's order (spins opposed in none of the Mo1–Mo1 pairs at 7.36 Å, none of the Mo2–Mo2 pairs at 7.36 Å and half of the Mo1–Mo2 pairs at 7.79 Å)", "energy_meV_per_magnetic_atom": 2.3}]}, "structure": {"cell": {"a": 7.355, "c": 39.438}, "sites": [["Cs", "6c", 0, 0, 0.1244], ["Cs", "6c", 0, 0, 0.2952], ["Hg", "6c", 0, 0, 0.4132], ["Mo", "3a", 0, 0, 0], ["Mo", "3b", 0, 0, 0.5], ["Cl", "18h", 0.1574, 0.8426, 0.0368], ["Cl", "18h", 0.1625, 0.8375, 0.4649]], "relaxed_in": "r²SCAN+U+rVV10 (U = 2.7 eV on Mo)", "starting_structure": "a calculated one from the Alexandria database"}, "ground_state": {"method": "r²SCAN+U+rVV10", "program": "dft", "energy_above_hull_meV_per_atom": 105}, "notes_on_the_results": {"notes": ["The lowest orders lie so close that the rougher and the final runs rank them differently, so the kind of order isn't decided.", "By their coarse meshes of k-points, the list's energies can be several meV off.", "The crystal's relaxation moved far from the starting structure.", "The crystal's strongest bonds, judged by their lengths, formed layers before its relaxation, and now form a three-dimensional network.", "Spins are parallel out to 7.36 Å, and opposed in half of the Mo1–Mo2 pairs at 7.83 Å and in half at 10.74 Å. The spins form (001) layers 6.6 Å apart, two up and two down. The pairs that Cl bridges at over 140° are Hg–Cl–Mo at 5.29 Å (179°), all parallel. With its spins parallel, the net moment is 3.99 μB per formula unit, which counts the spin outside the spheres too.", "No state is clearly lower than this one, of those found from 16 collinear starts. The list's distances and energies, per Mo, are from rougher runs with fewer k-points, on the structure relaxed from parallel spins. With the two compared states relaxed and with the full k-points, this state lies 1.6 meV per Mo below parallel spins. The list leaves out further states, from +6.4 up.", "In its magnetic order, a distortion shifts atoms by up to 0.03 Å, which is averaged out in the structure that is given.", "The electrons with a U may settle in several states, and this is the lowest that a search found in this cell.", "The ground state's band edges weren't searched for again with spin–orbit coupling, so its gap with that may be too wide.", "The gap in r²SCAN+U+rVV10 may be too narrow, but a U on Mo or W can also open a gap in a crystal that is really a metal."]}}